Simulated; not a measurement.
{"formula": "Ag2ZnSnS4", "space_group": "I-4", "property": "refractive index and optical absorption", "method": {"name": "r²SCAN by independent particles, moved to HSE06's gap, without excitons, local fields, phonons or spin–orbit coupling", "program": "dft", "known_error": "In our tests on 54 crystals with direct gaps over 1.2 eV, it missed the refractive index measured below the gap by 3% on average, while Abbe numbers were about a quarter too high, and absorption near the edge was often only half the measured."}, "notes": ["The onsets share the error of HSE06's gap. In our tests on 80 compounds of Cu or Ag, HSE06 missed the measured gap by 0.35 eV on average, and was usually too narrow.", "The remaining notes are on the crystal's structure and ground state.", "r²SCAN puts Cu's and Ag's filled d levels too high, so such a compound's gap is typically 0.6 to 1.1 eV too narrow, and can close."], "structure": {"cell": {"a": 5.82, "c": 10.853}, "sites": [["Ag", "2a", 0, 0, 0], ["Ag", "2c", 0, 0.5, 0.25], ["Zn", "2b", 0, 0, 0.5], ["Sn", "2d", 0, 0.5, 0.75], ["S", "8g", 0.2238, 0.2448, 0.6213]], "relaxed_in": "r²SCAN", "starting_structure": "a calculated one from the Alexandria database"}, "values": {"refractive_index_at_long_wavelengths": 2.51, "electronic_permittivity": 6.29, "refractive_index_at_589_nm": 2.79, "refractive_index_at_589_nm_by_polarisation": {"across c": 2.83, "along c": 2.7}, "birefringence_at_long_wavelengths": 0.03, "birefringence_at_589_nm": 0.124, "abbe_number": null, "onset_of_direct_absorption_at_1_per_μm_eV": 1.74, "onset_above_band_gap_eV": 0.1, "onset_of_direct_absorption_at_10_per_μm_eV": 2.76, "direct_absorption_at_589_nm_per_μm": 4.7, "efficiency_of_an_ideal_solar_cell_0.5_μm_thick_by_direct_absorption_percent": 26.6}, "ground_state": {"method": "r²SCAN", "program": "dft", "energy_above_hull_meV_per_atom": 0, "magnetic_order": "none"}, "notes_on_the_results": {"notes": ["Every transition is moved up by 0.68 eV, which makes the least direct gap 1.64 eV, as in HSE06. That is also its band gap.", "The transition across r²SCAN's least direct gap, at Γ, is allowed: its Kane energy 2|p|²/m is 1.8 eV, as a mean over polarisations (0.00 across c and 5.3 along c).", "Some polarisation reaches 1 per μm at 1.65 eV, and at 1.86 eV all of them do, a spread of 0.21 eV. By axis, it is first reached at 1.86 eV across c and 1.65 eV along c.", "Up to 9 eV, the mean ε₂, smoothed, has peaks of 4.8 at 3.2 eV, 3.0 at 3.9 eV, 7.1 at 6.0 eV and 7.9 at 7.5 eV.", "Light of 589 nm lies above the direct gap, so the index there is the real part of a complex one, which we haven't tested and which can change fast with the wavelength. The mean index doesn't rise from 656 nm to 486, where it is 2.81 and 2.81, so it has no Abbe number.", "Sunlight (AM1.5G) offers 24.4 mA/cm² above the band gap of 1.64 eV, of which a film 500 nm thick on a mirror, with no reflection at its front, absorbs 21.6. With only the radiative loss of a perfect absorber with that gap, a film's efficiency would be 26.6%."]}, "run_times": {"this_property": ["HSE06 single point with band energies (8 atoms, 75 k-points, bands at 1 k-point): 53 s on 16 vCPUs (Intel Xeon).", "r²SCAN single point with independent-particle optics, 2 runs (8 atoms, 6×6×6 k-mesh): 15 s (1 k-point for the optics, 13 empty bands) and 1.9 min (35 empty bands) on 4 vCPUs (AMD EPYC).", "Together these used 23 vCPU-minutes."]}}